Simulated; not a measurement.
{"material": "amorphous SiO₂/largely crystalline HfO₂ with an oxide layer of 75% Mo and 25% Dy", "family": "dipole layers between amorphous silica and largely crystalline hafnia", "design": {"dopant": "Mo", "codopant": "Dy", "share": 25}, "added_cations_1e14_per_cm2": {"Dy": 1.81, "Mo": 5.44}, "method": "Learned potentials made this structure. NEP89 quenched the two films, and PET-MAD relaxed them, and then, with every mass set to 25 u, melted the middle of the stack at 5000 K, held it at 3200 K for 4.5 ps, cooled it to 1400 K in 9 ps and then to 100 K, and relaxed it. r²SCAN in our DFT code at 500 eV (PAW, Γ point, dipole correction) then relaxed it for up to 12 steps, towards 0.12 eV/Å. Atoms tagged 0 stayed where the potentials put them, and those tagged 2 moved as one body. The undoped stacks' and crystalline oxides' values were calculated beforehand in our DFT code, with the same PAW files. A threshold shift is the vacuum step of a blank, which is the same stack with a layer of HfO₂, less this stack's. The learned potential is poor for open 4f shells, so it melted Y in place of Dy, and only the DFT relaxation tells the two apart. There Dy is trivalent, with its 4f electrons held in the core, so their levels are left out of the gap.", "check_against_measurements": "This method missed its check: for six elements, differences between mean shifts were 0.32 V off, where 0.25 was allowed and predicting no change gives 0.44. That supports a large change's direction, and not its size. The other quantities are unchecked. Measured with Dy alone, in other stacks: about −0.25 V from a 1 nm cap, of which an unknown share reached the interface (Van Elshocht et al., Journal of Vacuum Science and Technology B 27, 209, 2009). No measured shift was compared for Mo.", "limits": "There is no silicon channel, gate metal or fixed charge, and the layer was put at the interface by hand. The potentials have no explicit long-range electrostatics. PET-MAD's energies favour large dipoles more than r²SCAN's do, so it probably exaggerates differences between layers. The slab's free faces can set its gap. The melt's height is fixed by an assumed volume for each oxide, which the added thickness mostly repeats.", "note": "This is one small glass. Its step scatters from glass to glass by 0.6 to 1.2 V, depending on the layer, so only the mean of many is a prediction. A state's shares are as our DFT code divides it among the atoms, and another division would give other shares.", "caution": "Some of these results are doubtful; see the notes after them.", "zero_of_the_shifts": "The blank only adds HfO₂ to HfO₂, which should shift nothing, yet its vacuum step lies 0.26 ± 0.05 V from that of the stack with no layer, for an unknown cause. So the zero of these shifts is unsure by about that much, and those from the blank were mostly more negative than the measured ones. This layer's mean shift is negative from the blank and positive from the stack with no layer, so the calculation doesn't show which way it moves a threshold.", "threshold_shift_of_all_cells_V": {"mean": -0.153, "standard_error": 0.077, "cells": 123, "mean_from_the_stack_with_no_layer": 0.105}, "r2SCAN": {"vacuum_step_hafnia_less_silica_eV": -2.006, "slab_gap_eV": 2.246, "highest_filled_state_shares": {"O": 0.94, "Si": 0.02, "Hf": 0.02, "Mo": 0.0, "Dy": 0.01}, "lowest_empty_state_shares": {"O": 0.37, "Si": 0.0, "Hf": 0.04, "Mo": 0.59, "Dy": 0.0}, "threshold_shift_V": 1.056, "largest_force_left_eV_per_angstrom": 2.069, "dopants": {"Dy": {"effective_coordination_number": 5.03, "oxygen_bond_angstrom": 2.234, "share_of_its_oxygens_on_Si": 0.27, "share_of_its_oxygens_on_Hf": 0.36}, "Mo": {"effective_coordination_number": 3.81, "oxygen_bond_angstrom": 1.79, "share_of_its_oxygens_on_Si": 0.12, "share_of_its_oxygens_on_Hf": 0.52}}, "Si_O_Si_bridges": 45, "oxygens_on_one_Si": 6, "O_O_bonds": 0}, "structure_from_the_learned_potentials": {"cell_angstrom": [10.5, 10.5, 30.0], "elements": "O O O O Si O O Si O O O Si O O Si O O Si O O O O O O O O O O Si O Si O Si O O Si O Si O O O O Si O Si O O Si O O Si Si Si O O Si O O O O O Si Si O Si Si O Si Si Si O O O O O O O O O O Hf Hf Hf Hf Hf O Hf O O Hf Hf O O O O O O O O Hf O O O Hf Hf O Hf O O Hf Hf O Hf O O Hf O O O O O O Hf O O Hf Hf Hf O O Hf Hf Hf O Hf O O O O O O O O O O O Mo Mo Dy O O O O O O Mo Dy O Mo O Mo O O O O Mo O O O O O O O", "tags": "01000010101100001000110010110110011101110110101010101000111111100011011021212121222121112212122222112212122111122221211112211211211122221111122111111111111111111111111111111", "positions_angstrom": [[1.927, 1.31, 7.446], [7.401, 9.152, 11.768], [3.949, 4.829, 5.675], [0.362, 1.265, 5.325], [1.901, 1.433, 5.813], [4.692, 8.739, 5.191], [7.61, 6.58, 12.26], [2.369, 4.428, 5.805], [1.373, 1.307, 11.848], [0.579, 6.617, 7.249], [0.63, 6.642, 11.644], [7.674, 5.688, 13.607], [9.398, 4.539, 7.026], [5.057, 4.369, 7.876], [8.849, 8.543, 5.87], [2.846, 0.21, 5.299], [0.762, 9.286, 12.012], [0.757, 1.27, 8.562], [10.086, 7.746, 5.149], [2.122, 8.178, 5.67], [9.304, 0.528, 11.521], [10.04, 7.887, 9.674], [7.41, 8.107, 5.238], [7.438, 3.297, 8.251], [5.344, 1.914, 8.766], [5.612, 6.641, 6.484], [3.838, 5.675, 10.528], [3.014, 7.783, 11.999], [5.364, 5.053, 6.445], [5.355, 2.16, 13.529], [4.34, 4.396, 11.333], [6.166, 9.104, 7.309], [8.04, 3.655, 6.774], [2.984, 3.498, 11.415], [0.224, 5.331, 9.36], [8.643, 8.359, 9.037], [9.86, 1.13, 7.758], [0.375, 0.156, 11.262], [9.444, 8.103, 20.576], [1.402, 2.429, 9.56], [2.357, 2.89, 5.251], [8.268, 9.898, 9.43], [6.904, 7.667, 11.276], [6.804, 4.389, 5.964], [2.38, 2.127, 10.867], [1.598, 4.3, 7.26], [4.554, 7.839, 9.152], [5.981, 8.136, 6.001], [6.711, 1.115, 10.968], [1.528, 5.65, 5.05], [5.273, 1.074, 10.149], [9.491, 1.085, 6.171], [5.912, 3.418, 8.856], [8.904, 10.156, 5.719], [3.611, 9.394, 7.497], [0.962, 7.053, 5.731], [4.788, 4.726, 12.848], [2.15, 7.353, 9.69], [7.457, 7.461, 9.741], [0.665, 0.042, 9.647], [5.598, 3.794, 10.42], [7.892, 10.461, 10.928], [3.702, 7.279, 10.432], [8.875, 8.168, 7.445], [4.966, 9.235, 8.388], [0.256, 5.11, 7.764], [5.314, 7.5, 11.51], [0.672, 6.782, 10.012], [3.306, 9.262, 5.897], [1.411, 7.866, 12.378], [5.36, 10.066, 9.653], [8.444, 2.309, 5.951], [2.54, 6.612, 24.888], [8.107, 0.198, 19.313], [2.536, 1.362, 24.891], [9.481, 1.241, 16.718], [6.038, 9.052, 24.946], [9.662, 0.284, 21.319], [4.285, 1.402, 22.936], [1.004, 9.029, 19.661], [9.539, 5.24, 23.416], [4.288, 2.655, 24.521], [0.79, 7.904, 24.518], [9.668, 4.426, 19.62], [7.787, 7.905, 24.518], [9.572, 9.044, 17.763], [2.498, 4.466, 19.654], [6.004, 7.922, 21.1], [7.788, 1.404, 22.936], [0.789, 2.654, 24.519], [0.865, 1.708, 20.85], [2.539, 9.052, 24.95], [5.472, 7.406, 16.933], [0.79, 4.126, 23.13], [0.784, 1.403, 22.934], [2.539, 3.803, 24.948], [9.537, 6.609, 24.888], [7.786, 6.654, 22.934], [0.775, 5.793, 19.449], [8.127, 1.634, 20.802], [6.037, 6.611, 24.888], [9.539, 3.8, 24.942], [2.898, 8.137, 20.811], [2.541, 10.49, 23.422], [7.686, 6.895, 20.807], [6.038, 1.362, 24.891], [6.038, 5.241, 23.417], [7.937, 5.514, 19.202], [9.447, 5.591, 21.298], [4.153, 5.592, 16.907], [4.179, 1.851, 20.814], [7.788, 9.377, 23.13], [6.038, 10.491, 23.421], [9.539, 9.049, 24.942], [6.039, 3.802, 24.945], [6.299, 3.944, 19.429], [4.286, 6.652, 22.931], [6.085, 5.058, 17.672], [3.846, 6.141, 19.005], [2.544, 5.687, 21.328], [0.852, 3.154, 19.257], [4.288, 4.125, 23.131], [4.288, 7.903, 24.518], [3.658, 9.14, 17.739], [4.362, 3.714, 19.91], [7.789, 2.655, 24.519], [4.417, 6.808, 20.84], [3.122, 9.817, 19.606], [4.288, 9.375, 23.132], [3.128, 1.369, 18.923], [0.972, 7.22, 20.829], [3.772, 2.365, 17.198], [9.54, 10.49, 23.419], [0.792, 9.377, 23.132], [2.539, 5.24, 23.418], [7.788, 4.127, 23.129], [8.086, 2.895, 19.113], [6.131, 5.349, 21.112], [9.644, 2.932, 21.097], [2.394, 0.364, 21.283], [1.236, 7.597, 13.966], [9.539, 1.358, 24.891], [0.787, 6.651, 22.934], [0.198, 0.832, 19.003], [2.888, 4.148, 17.651], [5.595, 2.41, 18.071], [7.037, 6.756, 17.628], [0.208, 2.218, 17.499], [4.515, 6.818, 13.635], [4.607, 3.806, 15.75], [2.412, 2.969, 21.182], [4.641, 8.836, 14.759], [9.167, 5.92, 14.228], [3.766, 1.231, 10.727], [6.454, 9.912, 16.744], [0.457, 6.048, 14.753], [7.341, 1.347, 17.333], [6.232, 2.335, 20.914], [5.978, 3.464, 14.372], [6.397, 5.96, 14.588], [9.676, 9.575, 19.334], [7.014, 2.642, 15.573], [7.37, 7.92, 18.937], [7.447, 4.084, 13.333], [1.209, 4.61, 14.301], [4.775, 9.535, 16.337], [3.36, 6.372, 15.386], [8.308, 6.878, 16.556], [1.677, 2.024, 16.574], [4.179, 0.71, 16.058], [4.796, 10.467, 20.386], [9.958, 3.807, 17.383], [0.564, 6.19, 16.434]]}, "structure_after_r2SCAN": {"cell_angstrom": [10.5, 10.5, 30.0], "elements": "O O O O Si O O Si O O O Si O O Si O O Si O O O O O O O O O O Si O Si O Si O O Si O Si O O O O Si O Si O O Si O O Si Si Si O O Si O O O O O Si Si O Si Si O Si Si Si O O O O O O O O O O Hf Hf Hf Hf Hf O Hf O O Hf Hf O O O O O O O O Hf O O O Hf Hf O Hf O O Hf Hf O Hf O O Hf O O O O O O Hf O O Hf Hf Hf O O Hf Hf Hf O Hf O O O O O O O O O O O Mo Mo Dy O O O O O O Mo Dy O Mo O Mo O O O O Mo O O O O O O O", "tags": "01000010101100001000110010110110011101110110101010101000111111100011011021212121222121112212122222112212122111122221211112211211211122221111122111111111111111111111111111111", "positions_angstrom": [[1.927, 1.31, 7.446], [7.73, 9.33, 11.785], [3.949, 4.829, 5.675], [0.362, 1.265, 5.325], [1.901, 1.433, 5.813], [4.692, 8.739, 5.191], [8.324, 6.804, 12.213], [2.369, 4.428, 5.805], [1.483, 1.354, 11.85], [0.579, 6.617, 7.249], [0.751, 6.711, 11.559], [8.038, 5.822, 13.475], [9.398, 4.539, 7.026], [5.057, 4.369, 7.876], [8.849, 8.543, 5.87], [2.846, 0.21, 5.299], [0.749, 9.356, 12.024], [0.757, 1.27, 8.562], [10.086, 7.746, 5.149], [2.122, 8.178, 5.67], [9.419, 0.763, 11.398], [10.048, 7.986, 9.677], [7.41, 8.107, 5.238], [7.438, 3.297, 8.251], [5.343, 1.928, 8.72], [5.612, 6.641, 6.484], [3.957, 5.785, 10.567], [3.079, 7.98, 11.604], [5.364, 5.053, 6.445], [5.632, 2.276, 13.324], [4.407, 4.446, 11.318], [6.166, 9.104, 7.309], [8.04, 3.655, 6.774], [3.016, 3.594, 11.352], [0.072, 5.316, 9.356], [8.657, 8.463, 9.012], [9.86, 1.13, 7.758], [0.457, 0.247, 11.244], [10.14, 8.376, 20.45], [1.395, 2.452, 9.554], [2.357, 2.89, 5.251], [8.327, 10.022, 9.352], [7.284, 7.796, 11.408], [6.804, 4.389, 5.964], [2.435, 2.194, 10.831], [1.598, 4.3, 7.26], [4.566, 7.863, 9.218], [5.981, 8.136, 6.001], [6.77, 1.187, 10.879], [1.528, 5.65, 5.05], [5.314, 1.099, 10.11], [9.491, 1.085, 6.171], [5.922, 3.422, 8.84], [8.904, 10.156, 5.719], [3.611, 9.394, 7.497], [0.962, 7.053, 5.731], [4.882, 4.787, 12.817], [2.014, 7.159, 9.347], [7.521, 7.589, 9.775], [0.77, 0.037, 9.642], [5.628, 3.82, 10.399], [8.02, 10.616, 10.855], [3.406, 7.234, 10.125], [8.875, 8.168, 7.445], [4.966, 9.235, 8.388], [0.256, 5.11, 7.764], [5.807, 7.55, 11.845], [0.542, 6.764, 9.942], [3.306, 9.262, 5.897], [1.533, 7.97, 12.234], [5.358, 10.086, 9.638], [8.444, 2.309, 5.951], [3.195, 6.932, 24.675], [8.756, 0.49, 19.043], [3.191, 1.683, 24.678], [10.051, 1.574, 16.448], [6.693, 9.372, 24.734], [10.29, 0.57, 21.102], [4.94, 1.722, 22.724], [1.602, 9.371, 19.484], [10.194, 5.561, 23.204], [4.943, 2.976, 24.308], [1.444, 8.224, 24.306], [10.316, 4.716, 19.41], [8.442, 8.225, 24.305], [10.391, 9.369, 17.485], [3.137, 4.734, 19.486], [6.673, 8.216, 20.728], [8.442, 1.725, 22.723], [1.443, 2.974, 24.306], [1.502, 1.983, 20.621], [3.194, 9.373, 24.737], [6.109, 7.763, 16.94], [1.445, 4.446, 22.918], [1.439, 1.724, 22.722], [3.194, 4.124, 24.735], [10.192, 6.929, 24.676], [8.44, 6.975, 22.721], [1.428, 6.091, 19.271], [8.773, 1.924, 20.56], [6.691, 6.932, 24.676], [10.193, 4.12, 24.729], [3.562, 8.428, 20.559], [3.196, 10.811, 23.209], [8.383, 7.199, 20.594], [6.693, 1.683, 24.678], [6.693, 5.561, 23.205], [8.603, 5.873, 18.983], [10.076, 5.858, 21.1], [4.836, 5.846, 16.779], [4.828, 2.133, 20.608], [8.443, 9.698, 22.918], [6.693, 10.812, 23.208], [10.194, 9.369, 24.729], [6.694, 4.123, 24.732], [6.924, 4.251, 19.194], [4.941, 6.973, 22.719], [6.842, 5.391, 17.431], [4.523, 6.387, 18.826], [3.206, 5.991, 21.135], [1.488, 3.448, 19.061], [4.943, 4.446, 22.918], [4.943, 8.223, 24.306], [4.218, 9.434, 17.526], [5.019, 4.009, 19.764], [8.444, 2.976, 24.306], [5.084, 7.089, 20.624], [3.731, 10.116, 19.382], [4.943, 9.696, 22.919], [3.718, 1.668, 18.741], [1.64, 7.54, 20.618], [4.33, 2.614, 16.987], [10.195, 10.811, 23.206], [1.447, 9.697, 22.919], [3.194, 5.561, 23.206], [8.443, 4.448, 22.917], [8.702, 3.217, 18.908], [6.796, 5.649, 20.915], [10.283, 3.214, 20.883], [3.044, 0.66, 21.089], [1.65, 7.576, 13.804], [10.194, 1.679, 24.678], [1.442, 6.972, 22.721], [0.763, 1.152, 18.775], [3.544, 4.411, 17.513], [6.182, 2.736, 17.851], [7.728, 7.147, 17.442], [0.784, 2.477, 17.295], [4.697, 6.944, 13.482], [5.09, 4.039, 15.556], [3.045, 3.249, 20.992], [5.217, 8.995, 14.615], [9.497, 5.768, 14.252], [3.826, 1.314, 10.712], [7.041, 10.21, 16.54], [0.76, 6.162, 14.756], [7.902, 1.648, 17.044], [6.882, 2.601, 20.693], [6.298, 3.6, 14.107], [6.696, 6.122, 14.358], [10.235, 9.794, 19.085], [7.42, 2.808, 15.26], [8.34, 8.318, 18.703], [7.664, 4.278, 12.992], [1.65, 4.748, 14.576], [5.359, 9.795, 16.136], [3.856, 6.766, 15.506], [8.746, 7.389, 16.166], [2.263, 2.292, 16.384], [4.756, 0.964, 15.829], [5.422, 10.758, 20.146], [10.57, 4.097, 17.223], [0.808, 6.568, 16.381]]}, "notes_on_the_results": {"known_limit": "Where our DFT code holds a lanthanide's 4f shell in the core, it uses pslibrary's PAW files with an added f projector. That projector was set by agreement with VASP, so a repeat in VASP isn't wholly independent. "}, "run_times": ["melt and quench of 2 cells with the learned potential PET-MAD, 64 runs (173 atoms): 3,286 to 8,444 s each on 4 vCPUs (AMD EPYC, Intel Xeon).", "r²SCAN relaxation in our DFT code, 126 runs (173 atoms): 131 to 970 s each on 16 vCPUs (AMD EPYC, Intel Xeon).", "HSE06 single point in our DFT code, 4 runs (173 atoms): 811 to 1,374 s each on 16 vCPUs (AMD EPYC, Intel Xeon)."]}